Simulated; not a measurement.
{"formula": "C11H12F2O4", "space_group": "C2", "property": "Bader charges", "method": {"name": "r²SCAN+rVV10, with Bader's analysis of the density", "program": "our DFT code", "known_error": "In our tests on over 100 crystals, our DFT code's and VASP's mean charges of an element differed by 0.01 e in the median, and by about 0.3 e at most, in perchlorates, where our DFT code's match a calculation with all the electrons."}, "notes": ["Sites are numbered by element in the order of the structure's list, and are given only where an element's atoms differ by 0.05 e or more.", "A Bader charge is not an oxidation state: in a salt it's usually smaller, and in an alloy it also counts how the atoms share the space.", "Our own script averages the atoms' charges, and gives any maximum of the density on a bond between two like atoms of a non-metal or metalloid to those atoms.", "The remaining notes are on the crystal's structure and ground state.", "In a crystal of molecules, the gap in r²SCAN+rVV10 was typically 35 to 45% narrower than by G₀W₀ in our tests."], "structure": {"cell": {"a": 14.465, "b": 4.57, "c": 15.528, "beta": 99.29}, "sites": [["C", "4c", 0.0328, 0, 0.3918], ["C", "4c", 0.0457, 0.7933, 0.33], ["C", "4c", 0.0894, 0.6013, 0.1434], ["C", "4c", 0.1122, 0.1464, 0.4316], ["C", "4c", 0.1317, 0.7314, 0.3051], ["C", "4c", 0.1374, 0.5077, 0.2348], ["C", "4c", 0.1526, 0.1997, 0.8415], ["C", "4c", 0.1701, 0.7529, 0.1088], ["C", "4c", 0.2003, 0.0911, 0.4118], ["C", "4c", 0.209, 0.8831, 0.3482], ["C", "4c", 0.2478, 0.0526, 0.8562], ["H", "4c", -0.0038, 0.3271, 0.0838], ["H", "4c", 0.0358, 0.0449, 0.592], ["H", "4c", 0.0298, 0.7477, 0.1449], ["H", "4c", 0.101, 0.0548, 0.8034], ["H", "4c", 0.1058, 0.3024, 0.2517], ["H", "4c", 0.1326, 0.1039, 0.9619], ["H", "4c", 0.1422, 0.5968, 0.9895], ["H", "4c", 0.1559, 0.4026, 0.8049], ["H", "4c", 0.1808, 0.9703, 0.1378], ["H", "4c", 0.2228, 0.337, 0.6688], ["H", "4c", 0.253, 0.3668, 0.099], ["H", "4c", 0.2397, 0.7099, 0.555], ["O", "4c", 0.0642, 0.3541, 0.0905], ["O", "4c", 0.1235, 0.2752, 0.9224], ["O", "4c", 0.1554, 0.7881, 0.0176], ["O", "4c", 0.2332, 0.4501, 0.2265], ["F", "4c", 0.0302, 0.6407, 0.7083], ["F", "4c", 0.1024, 0.3513, 0.4921]], "relaxed_in": "r²SCAN+rVV10", "starting_structure": "a measured one from the Crystallography Open Database"}, "values": {"mean_charges_e": {"C": 0.33, "H": 0.21, "O": -1.17, "F": -0.69}, "charges_of_unlike_sites_e": {"C1": 0.05, "C2": 0.46, "C3": 0.55, "C4": 0.47, "C5": 0.01, "C6": 0.5, "C7": 0.5, "C8": 0.55, "C9": 0.02, "C10": 0.0, "C11": 0.49, "H1": 0.63, "H2": 0.11, "H3": 0.04, "H4": 0.03, "H5": 0.06, "H6": 0.65, "H7": 0.63, "H8": 0.05, "H9": 0.06, "H10": 0.09, "H11": 0.03, "H12": 0.09, "O1": -1.19, "O2": -1.2, "O3": -1.21, "O4": -1.09}, "mean_basin_volumes_Å3": {"C": 8.3, "H": 5.2, "O": 14.8, "F": 15.8}}, "ground_state": {"method": "r²SCAN+rVV10", "program": "our DFT code", "energy_above_hull_meV_per_atom": 261, "magnetic_order": "none"}, "notes_on_the_results": {"notes": ["The basins leave out 3% of the cell, where the density is under 0.001 electrons per bohr³."]}, "run_times": {"this_property": ["Our DFT code, r²SCAN+rVV10 single point with Bader charges (58 atoms, 80 k-points): 59 s on 16 vCPUs (Intel Xeon)."]}}